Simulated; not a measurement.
{"formula": "CrRh3As4", "space_group": "Pm", "property": "relaxed structure and formation energy", "method": {"name": "r²SCAN", "program": "dft", "known_error": "On magnetic metals in our tests, it missed measured formation enthalpies by 0.08 eV per atom and volumes by 2% on average. Its competing phases and elements may have used any of our builds. Put on one zero, their energies agreed within 0.13 meV per atom in nine of ten, but about one magnetic run in fifty ended in another state."}, "notes": ["A learned potential took the relaxation's first steps, and DFT finished it. No distortion of lower symmetry was looked for, except any that an order of spins or orbitals brings, so the crystal may be unstable against one.", "The hull is built from a list of measured and predicted phases of these elements, in the same method. Most of those were relaxed by a learned potential and then loosely by DFT, which in a few left the potential's cell as it was.", "In our tests the cohesive energies of 22 transition metals missed by 0.4 eV per atom on average, and a compound carries its elements' errors in proportion.", "The states at the Fermi level are averaged over about 0.1 eV.", "A label such as Rh1 counts that element's sites, in the structure's order.", "Our list of phases has no other structure of this formula, so none was compared.", "r²SCAN puts the magnetic metals Cr, Fe and Co too low in energy beside many of their compounds, so one that has been made can seem unstable, most of all where that element is among its competing phases. In our tests, the formation energies of CoSb, Co₂P, Zr₂Co, HfCo₂, FeGe, FeSi and Cr₃Si lay about 0.1 to 0.2 eV per atom above measured ones, but those of Pt's alloys with Cr or Fe (CrPt₃, FePt, FePt₃ and Fe₃Pt) lay about as far below.", "r²SCAN can give a metal moments that are too large, or that the real one lacks, and can choose the wrong order."], "values": {"formation_energy_eV_per_atom": -0.464, "energy_above_hull_meV_per_atom": 49, "cohesive_energy_eV_per_atom": 4.37, "band_gap_eV": 0.0, "states_at_fermi_level_per_eV_per_atom": 0.4, "unenhanced_sommerfeld_coefficient_mJ_per_K2_per_mol_of_atoms": 0.95, "density_g_per_cm3": 8.77, "volume_Å3_per_atom": 15.63, "magnetic_order": "antiferromagnetic", "kind_of_order_is_decided_in_this_method": true, "net_moment_μB_per_formula_unit": 0.0, "dimensions_of_bonding": 3, "is_polar": true, "nearest_neighbours_Å": {"Rh–As": 2.41, "Cr–As": 2.44}, "neighbours": {"Cr": "6 As at 2.44 to 2.62 Å and 4 Rh (1 at 2.82, 1 at 2.89 and 2 at 3.05 Å) [CrAs₆ octahedron, angles 74 to 104°]", "Rh1 and Rh3": "6 As at 2.41 to 2.62 Å, 2 Cr at 2.82 to 3.05 Å and 2 Rh at 2.87 to 3.08 Å [RhAs₆ octahedron, angles 72 to 106°]", "Rh2": "6 As at 2.46 to 2.59 Å and 4 Rh (1 at 2.87, 1 at 2.88 and 2 at 3.08 Å) [RhAs₆ octahedron, angles 74 to 105°]", "As1 and As2": "5 Rh at 2.46 to 2.62 Å and 1 Cr at 2.44 to 2.54 Å", "As3": "4 Rh (1 at 2.41, 2 at 2.47 and 1 at 2.57 Å) and 2 Cr at 2.62 Å", "As4": "4 Rh (1 at 2.46, 2 at 2.60 and 1 at 2.62 Å) and 2 Cr at 2.51 Å"}, "shortest_distances_of_other_pairs_Å": {"Cr–Cr": 3.65}, "lowest_mixture_of_other_formulas": [{"formula": "RhAs2", "space_group": "P2_1/c", "share_of_atoms": 0.5, "formation_energy_eV_per_atom": -0.568, "structure_is_from": "the Materials Project"}, {"formula": "CrRhAs", "space_group": "P-62m", "share_of_atoms": 0.375, "formation_energy_eV_per_atom": -0.435, "structure_is_from": "the Materials Project"}, {"formula": "Rh2As", "space_group": "Fm-3m", "share_of_atoms": 0.125, "formation_energy_eV_per_atom": -0.525, "structure_is_from": "the Materials Project"}], "energy_above_that_mixture_meV_per_atom": 49}, "structure": {"cell": {"a": 5.601, "b": 3.649, "c": 6.12, "beta": 90.61}, "sites": [["Cr", "1a", 0, 0, 0], ["Rh", "1a", 0.4943, 0, 0.0902], ["Rh", "1b", 0.493, 0.5, 0.4961], ["Rh", "1b", 0.9949, 0.5, 0.6008], ["As", "1a", 0.1903, 0, 0.3783], ["As", "1a", 0.7011, 0, 0.7073], ["As", "1b", 0.3054, 0.5, 0.8771], ["As", "1b", 0.7986, 0.5, 0.21]], "relaxed_in": "r²SCAN", "before_relaxation": {"source": "a calculated one from the Open Quantum Materials Database", "space_group": "Pm", "cell": {"a": 5.653, "b": 3.527, "c": 6.205, "beta": 90.48}, "sites": [["Cr", "1a", 0, 0, 0], ["Rh", "1a", 0.4995, 0, 0.1038], ["Rh", "1b", 0.4952, 0.5, 0.5057], ["Rh", "1b", 0.9942, 0.5, 0.6028], ["As", "1a", 0.1805, 0, 0.3727], ["As", "1a", 0.698, 0, 0.7276], ["As", "1b", 0.2892, 0.5, 0.8893], ["As", "1b", 0.8037, 0.5, 0.2173]]}}, "notes_on_the_results": {"notes": ["Through its 6 As, Cr shares faces with 2 Rh, edges with 2 Cr and 4 Rh, and corners with 12 Rh. Through its 6 As, Rh1 shares faces with 2 Cr, edges with 6 Rh, and corners with 4 Cr and 8 Rh (Rh–As–Rh 121 to 134°). Through its 6 As, Rh2 shares faces with 2 Rh, edges with 6 Rh, and corners with 8 Cr and 4 Rh (Rh–As–Rh 130 to 133°). Through its 6 As, Rh3 shares faces with 2 Rh, edges with 4 Cr and 2 Rh, and corners with 12 Rh (Rh–As–Rh 121 to 134°).", "The formation energy is relative to antiferromagnetic bcc Cr, fcc Rh and black As (not its usual form)."]}, "run_times": {"relaxation_and_ground_state": ["The learned potential PET-OMat, first guess at the structure, which DFT may not use (8 atoms): 10 s on 4 vCPUs (AMD EPYC).", "r²SCAN single point, 2 runs (8 atoms): 25 s (72 k-points, spin-polarised) and 27 s (360 k-points, light settings) on 4 vCPUs (Intel Xeon).", "r²SCAN single point, 17 runs (spin-polarised): from 11 s (8 atoms, 392 k-points, light settings) to 85 s (32 atoms, 168 k-points) on 16 vCPUs (AMD EPYC), summing to 8.6 min.", "r²SCAN relaxation, 3 runs (spin-polarised): from 36 s (8 atoms, 288 k-points, 7 steps) to 66 s (32 atoms, 84 k-points, 5 steps) on 16 vCPUs (AMD EPYC), summing to 2.3 min.", "r²SCAN single point with band energies (16 atoms, 336 k-points, bands at 260 k-points, spin-polarised): 90 s on 16 vCPUs (AMD EPYC).", "Together these used 3.4 vCPU-hours."]}}